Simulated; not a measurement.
{"formula": "Cs2K3TlCl6", "space_group": "C2/m", "property": "refractive index and optical absorption", "method": {"name": "r²SCAN with spin–orbit coupling, by independent particles, with the shift that would give HSE06's gap without the coupling, and without excitons, local fields or phonons", "program": "dft", "known_error": "In our tests it missed 15 measured gaps of compounds of Tl, Pb or Bi by 0.4 eV on average, mostly too low, and eight refractive indices were 4% too high."}, "notes": ["Each transition is smeared by 0.1 eV, which limits how well an onset is placed.", "In our tests on five halides of Tl or Pb, HSE06's gap with the coupling was 0.4 to 1.0 eV narrower than the measured one.", "The remaining notes are on the crystal's structure and ground state.", "Without spin–orbit coupling, the gap in r²SCAN+rVV10 of a halide of Tl or Pb is typically about 10% too narrow.", "With spin–orbit coupling a gap in r²SCAN+rVV10 is usually too narrow, so it needn't be nearer the real one than the gap without."], "structure": {"cell": {"a": 20.099, "b": 4.54, "c": 9.263, "beta": 104.74}, "sites": [["Cs", "4i", 0.3343, 0, 0.1686], ["K", "2a", 0, 0, 0], ["K", "4i", 0.3333, 0, 0.6636], ["Tl", "2c", 0, 0, 0.5], ["Cl", "4i", 0.1593, 0, 0.1019], ["Cl", "4i", 0.1676, 0, 0.5635], ["Cl", "4i", 0.4931, 0, 0.7496]], "relaxed_in": "r²SCAN+rVV10", "starting_structure": "a calculated one from the Alexandria database"}, "values": {"refractive_index_at_long_wavelengths": 1.65, "electronic_permittivity": 2.74, "refractive_index_at_589_nm": 1.68, "refractive_index_at_589_nm_by_polarisation": {"at 47° from c": 1.68, "along b": 1.68, "at 32° from a": 1.69}, "birefringence_at_long_wavelengths": 0.011, "birefringence_at_589_nm": 0.013, "abbe_number": 32, "onset_of_direct_absorption_at_1_per_μm_eV": 4.94, "onset_above_band_gap_eV": 0.02, "onset_of_direct_absorption_at_10_per_μm_eV": 5.03, "direct_absorption_at_589_nm_per_μm": 0, "efficiency_of_an_ideal_solar_cell_0.5_μm_thick_by_direct_absorption_percent": 0.0}, "ground_state": {"method": "r²SCAN+rVV10", "program": "dft", "energy_above_hull_meV_per_atom": 32, "magnetic_order": "none"}, "notes_on_the_results": {"notes": ["Every transition is moved up by 0.58 eV, which without the coupling would make the least direct gap 5.29 eV, as in HSE06. The coupling narrows r²SCAN's least direct gap by 0.35 eV, to 4.35 eV, which the shift makes 4.94 eV. It narrows r²SCAN's band gap by 0.30 eV, and the same change turns the 5.22 eV in HSE06 into 4.92 eV.", "All polarisations reach 1 per μm together, at 4.94 eV.", "Up to 12 eV, the mean ε₂, smoothed by 0.1 eV, has 6 peaks, of which the lowest in energy and the most prominent are 1.6 at 5.2 eV, 2.8 at 6.0 eV, 2.1 at 6.8 eV and 3.1 at 10.6 eV.", "Without the coupling, by the same functional and shift, absorption would reach 1 per μm at 5.29 eV, which is 0.07 eV above its band gap of 5.22 eV; the spread between polarisations would be 0.14 eV; the index at 589 nm would be 1.68; the Abbe number would be 34.8; a film's efficiency would be 0.0%."]}, "run_times": {"this_property": ["r²SCAN single point, 2 runs (12 atoms): 10 s (24 k-points) and 25 s (96 k-points) on 4 vCPUs (Intel Xeon).", "r²SCAN single point with band energies, 2 runs (12 atoms, 24 k-points): 14 s (bands at 47 k-points) and 21 s (bands at 76 k-points) on 16 vCPUs (Intel Xeon).", "r²SCAN single point with band energies (12 atoms, 24 k-points, bands at 11 k-points): 12 s on 4 vCPUs (Intel Xeon).", "HSE06 single point with band energies (12 atoms, 15 k-points, bands at 7 k-points): 21 s on 16 vCPUs (Intel Xeon).", "r²SCAN+SOC single point with band energies (12 atoms, 24 k-points, with a search for the band edges over many further k-points): 18 s on 16 vCPUs (AMD EPYC).", "r²SCAN+SOC single point with independent-particle optics (12 atoms, 30 k-points, 810-point k-mesh for the optics, 242 bands): 13 min on 16 vCPUs (Intel Xeon).", "r²SCAN single point with independent-particle optics (12 atoms, 30 k-points, 810-point k-mesh for the optics, 121 bands): 67 s on 16 vCPUs (Intel Xeon).", "r²SCAN single point with independent-particle optics (12 atoms, 36 k-points, 121 bands, k·p interpolation between the k-points): 85 s on 4 vCPUs (Intel Xeon).", "Together these used 4.1 vCPU-hours."]}}